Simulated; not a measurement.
{"formula": "Na2CrTi2Se6", "space_group": "P-1", "property": "lattice thermal conductivity", "of": {"temperature_K": 300}, "method": {"name": "the phonons' Boltzmann equation with three-phonon, four-phonon and isotope scattering but none by spins, and wave-like tunnelling between branches, on forces from r²SCAN", "program": "The DFT code, phono3py 4.13 and FourPhonon 1.3, with our own scripts for the force constants", "known_error": "Our test against measurement left out runs that failed such a check."}, "notes": ["The crystal is taken as perfectly ordered, and any mixing of its elements on one kind of site, as in a solid solution, would usually lower the conductivity, and greatly if their masses differ widely.", "The forces are those of the ferromagnetic state that was calculated, at 0 K. Heat that the spins carry is left out, and so is their scattering of phonons. That scattering would lower the lattice's part, above all where the spins are disordered. In our test at 300 K, MnF₂, MnO and MnTe, and NiO and Fe₂O₃ with a U, came out at 0.7 to 1.4 times their measured conductivities, but Cr₂O₃ at 3.4 times.", "An element's sites are numbered in the order in which the structure lists them.", "Wavevectors q are in the reciprocal axes of the conventional cell.", "The remaining notes are on the crystal's structure and ground state.", "r²SCAN can choose the wrong magnetic order, or give one to a crystal that really has none."], "caution": "Some of these results are doubtful; see the notes after them.", "values": {}, "structure": {"cell": {"a": 6.34, "b": 6.379, "c": 7.377, "alpha": 72.56, "beta": 82.29, "gamma": 60.4}, "sites": [["Na", "2i", 0.3287, 0.8255, 0.4984], ["Cr", "1a", 0, 0, 0], ["Ti", "2i", 0.3474, 0.3064, 0.0005], ["Se", "2i", 0.0024, 0.2603, 0.2024], ["Se", "2i", 0.3182, 0.0801, 0.7808], ["Se", "2i", 0.3329, 0.5965, 0.2024]], "relaxed_in": "r²SCAN", "starting_structure": "a calculated one from the Alexandria database"}, "ground_state": {"method": "r²SCAN", "program": "dft", "energy_above_hull_meV_per_atom": 9, "magnetic_order": "ferromagnetic", "kind_of_order_is_decided_in_this_method": false}, "notes_on_the_results": {"notes": ["The conductivity isn't settled, since the fitted force constants miss the harmonic forces by 36.7%, where the limit is 5%. That is a failure of the fit, which in a magnet or a metal can come of the electrons changing their state as the atoms move.", "The solution itself came to 2.14 W/(m K), as a mean over directions. That and the figures below may be far off, and count as no values. The force constants were fitted to the forces in 70 randomly displaced supercells, with Born charges found by perturbation theory with PBEsol+U, on the crystal as relaxed in that, with a U of 2.8 eV on Cr and 4 eV on Ti.", "By direction, the solution came to 2.67 W/(m K) along a, 2.72 along b and 1.14 along c, and its principal values are 0.99, 2.66 and 2.75. The lowest lies 2° from the normal to a and b.", "The heat capacity is 1.74 MJ/(m³ K). In displacements as large as classical thermal motion's, the cubic forces are 20% of the harmonic ones. The strongest bonds set that figure, which says little of a loosely held atom. Over all the modes, most of which carry little heat, the phonons' widths are on average 2.0% of their frequencies. Four-phonon collisions make 9% of the scattering of those that carry the heat.", "Half of the heat is carried by phonons below 58 cm⁻¹, and nine tenths below 130, in a spectrum that reaches 289. Half is carried by free paths of over 12 nm, in modes that hold 1.9% of the heat capacity. Half is carried by phonons that are faster than 2.2 km/s, and half by those that live longer than 5.6 ps. These medians follow whichever modes still carry the heat, so more scattering can raise them. Those figures are of the mean over directions. In the worst one, half of the heat is carried by modes that hold 1.6% of the heat capacity, and the carriers' velocities have a median component that way of 0.87 km/s, and their lifetimes a median of 5.0 ps. In the best, those are 1.2%, 1.7 km/s and 5.5 ps.", "By frequency, in steps of 20 cm⁻¹ from zero, the shares of the heat are 4, 25, 24, 20, 10, 6, 4 and 3%, with 5% above 160. By branch, counted from the lowest at each wavevector, the first 6 carry 16, 23, 34, 4, 3 and 2%, and the other 27 together 19%.", "These are the 8 modes with the largest shares of the heat on this mesh of 729 wavevectors, each with its number of equivalent wavevectors, its frequency, speed and lifetime, and their joint share: branch 3 at q = (1/9, 0, 0), ×2, 32 cm⁻¹, 4.5 km/s, 28 ps, 2.7%; branch 3 at q = (0, 1/9, 0), ×2, 32 cm⁻¹, 4.6 km/s, 18 ps, 1.7%; branch 3 at q = (1/9, 1/9, 0), ×2, 32 cm⁻¹, 4.5 km/s, 17 ps, 1.6%; branch 3 at q = (0, 0, 1/9), ×2, 20 cm⁻¹, 3.6 km/s, 27 ps, 1.3%; branch 3 at q = (2/9, 1/9, 1/9), ×2, 53 cm⁻¹, 4.1 km/s, 19 ps, 1.0%; branch 3 at q = (1/9, 1/9, 1/9), ×2, 34 cm⁻¹, 4.4 km/s, 12 ps, 1.0%; branch 3 at q = (0, 1/9, 1/9), ×2, 34 cm⁻¹, 4.5 km/s, 10 ps, 0.9%; branch 2 at q = (0, 1/9, 1/9), ×2, 21 cm⁻¹, 3.0 km/s, 23 ps, 0.9%. The modes nearest Γ also stand for the longer waves that the mesh misses, so their shares, and those of the lowest frequencies, depend on the mesh.", "It would be 10% higher without four-phonon scattering, 1% higher with one isotope of each element, and the same by relaxation times, which treat every collision as resisting the flow. Tunnelling between modes gives 12% of it, or 0.25 W/(m K), which is left out of the shares of the heat above. Our own correction for the longest sound waves, which phono3py's mesh samples poorly, gives 8% of the conductivity. In grains of 100 nm, whose walls scatter every phonon, it is 1.79 W/(m K), or 84% as much. That includes 0.25 W/(m K) of tunnelling, which was calculated again with the walls' scattering added to the modes' widths. Of the heat in those grains, tunnelling aside, half is carried below 61 cm⁻¹ and nine tenths below 139, and the lowest three branches carry 68%. With tunnelling, the conductivity within such a grain is 2.21 W/(m K) along a, 2.30 along b and 0.99 along c. Tunnelling isn't calculated again for the mean values without four-phonon scattering and with one isotope of each element, but is held at 0.25 W/(m K).", "By the fitted force constants, the lowest optical mode at Γ is 85 cm⁻¹, with 56% of its kinetic energy on Se (33% on Se2 and 14% on Se1), 29% on Ti and 11% on Na; and the lowest mode of the waves that double the cell, at q = (0, 0, 1/2), is 30 cm⁻¹, moving the atoms mostly along a, with 66% of its kinetic energy on Se (23% on Se2 and 23% on Se3) and 28% on Ti. Under 40 cm⁻¹ the fit can be off by tens of cm⁻¹, and can hide a weak instability. A mode can be low because its atoms are heavy, so these shares needn't show which atom is held most loosely.", "A separate calculation of its harmonic spectrum, by frozen waves, found no imaginary mode at its own wavevectors.", "The remaining notes are on the crystal's structure and ground state.", "The crystal's relaxation began in space group C2/m with 11 atoms in the primitive cell, and didn't keep that symmetry.", "The magnetic order is undecided, since an order that lay near or below parallel spins in rougher runs has no final run on this structure.", "Without a U, the gap in r²SCAN of a compound with moments on an open d shell can be several times too narrow."]}, "run_times": {"this_property": ["Drawing of randomly displaced supercells: 2 s on 4 vCPUs (Intel Xeon).", "r²SCAN single point, 74 runs (spin-polarised): from 72 s (66 atoms, 18 k-points) to 9.4 min (110 atoms, 18 k-points) on 16 vCPUs, summing to 5.2 h.", "PBEsol+U single point, 9 runs (spin-polarised): from 10 s (22 atoms, 24 k-points) to 77 s (22 atoms, 90 k-points) on 16 vCPUs, summing to 4.4 min.", "PBEsol+U single point, 4 runs (22 atoms, spin-polarised): from 13 s (12 k-points, light settings) to 39 s (18 k-points) on 4 vCPUs (AMD EPYC), summing to 1.8 min.", "PBEsol+U search for the lowest filling of the orbitals, 3 runs (22 atoms, 8 k-points, spin-polarised, light settings): 42 s to 14 min each on 4 vCPUs (AMD EPYC), summing to 28 min.", "PBEsol+U relaxation, 2 runs (22 atoms, 48 k-points, spin-polarised): 46 s (2 steps) and 2.2 min (6 steps) on 16 vCPUs.", "PBEsol+U single point with band energies, 2 runs (11 atoms, 180 k-points, spin-polarised): 29 s (bands at 22 k-points) and 57 s (bands at 305 k-points) on 16 vCPUs.", "PBEsol+U DFPT permittivity and Born charges with their ground state (11 atoms, 100 k-points, 800-point k-mesh for the field's response in a reduced basis, spin-polarised): 6.4 min on 32 vCPUs (Intel Xeon).", "phono3py and FourPhonon, phonon Boltzmann transport with three-phonon scattering and randomly sampled four-phonon processes, after a fit of force constants to given forces (11 atoms, 729 three-phonon q-points): 4.9 min on 16 vCPUs (AMD EPYC).", "Together these used 93 vCPU-hours."]}}